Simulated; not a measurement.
{"formula": "NbO2F", "space_group": "Cc", "property": "surface energy and band edges", "of": {"face": "(1 1 0)", "terminations": ["half a plane of O, with half a plane of F at 0.24 Å, half a plane of F at 0.46 Å and Nb at 1.55 Å beneath it as cut", "half a plane of F, with half a plane of F at 0.22 Å, half a plane of O at 0.46 Å and Nb at 1.44 Å beneath it as cut"]}, "method": {"name": "r²SCAN on a slab", "program": "dft"}, "notes": ["The cut isn't flat, but goes round some atoms.", "The cut breaks 7.6 Nb–F (2.10 to 2.12 Å) and 3.8 Nb–O (1.83 to 2.05 Å) bonds per nm², for the two new faces together.", "The slab's two sides differ, so its energy and stress are their means, and any pair of numbers is in the order of the terminations.", "The slab is bare and stoichiometric. A learned potential (PET-OMat) chose its cut.", "The remaining notes are on the crystal's structure and ground state.", "The gap in r²SCAN is typically 20 to 30% too narrow, by our tests."], "caution": "Some of these results are doubtful; see the notes after them.", "structure": {"cell": {"a": 9.389, "b": 5.545, "c": 5.595, "beta": 125.55}, "sites": [["Nb", "4a", 0, 0.2183, 0], ["O", "4a", 0.0391, 0.0274, 0.7668], ["O", "4a", 0.2614, 0.3016, 0.2713], ["F", "4a", 0.4859, 0.0246, 0.7671]], "relaxed_in": "r²SCAN", "starting_structure": "a calculated one from the Materials Project", "slab": {"atoms": 80, "thickness_A": 22.4, "surface_cell": {"a": 5.52, "b": 9.57, "gamma": 88.3}}}, "values": {"mean_surface_energy_J_per_m2": null, "ionisation_energy_eV": null, "electron_affinity_eV": null}, "ground_state": {"method": "r²SCAN", "program": "dft", "energy_above_hull_meV_per_atom": 37, "magnetic_order": "none"}, "notes_on_the_results": {"notes": ["As cut, the slab has an electric field inside, from a polar cut or from charge that passes between its sides, and it wasn't relaxed. Another termination of this face needn't have one. Such a field tilts a slab's levels, and makes its energy depend on its thickness. So its figures are unreliable, and none is given as a value.", "The remaining notes are on the crystal's structure and ground state.", "The crystal lies 37 meV per atom above another structure of this formula, one from our own calculations in space group P3_121."], "on_the_method": {"known_error": "None applies, since it gives no value."}}, "run_times": {"this_property": ["The learned potential PET-OMat, first guess at the structure, which DFT may not use (8 atoms): 10 s on 4 vCPUs (AMD EPYC).", "The learned potential PET-OMat, screening and relaxations of candidate slabs, 4 runs (at most 128 atoms): from 86 s (1 face) to 5.7 min (12 faces) on 16 vCPUs, summing to 12 min.", "r²SCAN single point, 19 runs: from 15 s (48 atoms, 6 k-points, cell with vacuum) to 5.0 min (80 atoms, 60 k-points, cell with vacuum) on 16 vCPUs (AMD EPYC), summing to 34 min.", "r²SCAN single point, 3 runs: from 7 s (8 atoms, 96 k-points) to 37 s (16 atoms, 144 k-points) on 4 vCPUs (AMD EPYC), summing to 67 s.", "r²SCAN single point (16 atoms, 72 k-points): 3 s on one H100 GPU.", "r²SCAN single point (16 atoms, 56 k-points): 9 s on 4 vCPUs (AMD EPYC 9R45).", "r²SCAN single point (48 atoms, 8 k-points, cell with vacuum): 15 s on 16 vCPUs (AMD EPYC).", "r²SCAN relaxation in a fixed cell, 4 runs (cell with vacuum): from 51 s (48 atoms, 6 k-points, 10 steps) to 3.7 min (80 atoms, 12 k-points, 14 steps) on 16 vCPUs (AMD EPYC), summing to 8.8 min.", "r²SCAN single point with band energies, 2 runs (80 atoms, bands at 22 k-points, cell with vacuum): 90 s (8 k-points) and 4.2 min (60 k-points) on 16 vCPUs (AMD EPYC).", "r²SCAN single point with band energies, 2 runs (8 atoms, bands at 1 k-point): 6 s (75 k-points) and 7 s (4×4×4 k-mesh) on 4 vCPUs (AMD EPYC).", "HSE06 single point with band energies (8 atoms, 75 k-points, bands at 4 k-points): 20 s on 16 vCPUs (Intel Xeon).", "HSE06 single point, 2 runs (48 atoms, cell with vacuum): 1.7 min (6 k-points) and 2.5 min (12 k-points) on 16 vCPUs (AMD EPYC).", "r²SCAN relaxation in a fixed cell (48 atoms, 6 k-points, cell with vacuum, 14 steps): 49 s on 16 vCPUs (AMD EPYC).", "Together these used 18 vCPU-hours and 3 s of an H100.", "These runs were for 5 cuts of its faces together."]}}